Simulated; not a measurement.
{"material": "amorphous In₆₄Hf₁₉Si₁₇ oxide", "nominal_atomic_percent": {"Hf": 7.09, "In": 23.88, "O": 62.69, "Si": 6.34}, "how_its_cells_were_made": "The learned potential PET-MAD-S 1.6 cooled 6 melts of about 100 atoms (starting temperature 3100 to 3600 K) at 68 to 80 K/ps, with its pressure corrected to DFT's, to 45% of their starting temperature, and then to 300 K in a few ps. VASP, in r²SCAN+rVV10 without spin, then relaxed each glass's atoms and volume at 0 K. Springs kept the hot anions from pairing. So fast a quench leaves more disorder than a real glass has, and the composition may really crystallise or unmix.", "cells": 6, "density": {"method": "The volume that VASP's r²SCAN+rVV10 gave after the learned potential's quench.", "known_error": "It was 4% from the measured density (root mean square) in 45 oxide glasses and dense films.", "g_per_cm3": 6.57}, "thermal_conductivity": {"method": "Calculated by the harmonic theory of Allen and Feldman, in r²SCAN+rVV10 without spin, by our plane-wave PAW DFT code. That relaxed each cell's atoms again at its volume, to 0.003 eV/Å, and found its force constants by perturbation theory, at 500 eV and Γ. They were interpolated to 4×4×4 wavevectors, with the long-ranged forces of the Born charges. A mode's diffusivity sums its couplings to the others by the heat flux, and we gave that sum's delta function a Gaussian's standard deviation of 1 to 1.1 meV, which is four spacings of the lower half of the modes. The modes have Bose–Einstein statistics, and the structure is frozen at every temperature. Anharmonicity, the long free paths of sound waves, any electrons' heat and a film's interfaces are left out.", "known_error": "It usually reads low, and it failed its check on films. For about 55 bulk oxide glasses at room temperature, it gave a median 0.8 of the measured value, and 0.65 to 1.1 for eight in ten. About a quarter of those were measured as diffusivities, which we multiplied by our own heat capacities. For 19 oxide and nitride films the median was 0.8 too, but that range was 0.5 to 1.6, and it predicted the changes between one laboratory's films no better than assuming none. In–Zn and In–Ga–Zn oxides read 0.45 to 0.75, and no oxide of Hf or Zr could be checked. Other temperatures are nearly unchecked, and the cold values can be much lower still, as Si₃N₄'s was at 100 K.", "numerical_tests": "In tests on three to fourteen oxide cells each, other k-points, a higher cutoff or HSE06 moved the value at 300 K by under 2%. Twice the atoms moved Al₂O₃'s by 2%, and SiO₂'s by −1 ± 8%. VASP's force constants, with our own sum, agreed within 3% in two cells.", "cautions": ["Some of these results are doubtful; see the notes after them."], "at_300_k_w_per_m_k": 0.697, "its_standard_error_over_the_cells": 0.01, "by_cell_at_300_k_w_per_m_k": {"1": 0.74, "2": 0.741, "3": 0.67, "4": 0.679, "5": 0.689, "6": 0.664}, "thermal_diffusivity_at_300_k_mm2_per_s": 0.294, "by_temperature_w_per_m_k": {"100 K": 0.398, "150 K": 0.518, "200 K": 0.6, "250 K": 0.657, "300 K": 0.697, "400 K": 0.747, "500 K": 0.774, "600 K": 0.79}, "notes_on_the_results": {"cautions": ["In cell 5, some interpolated modes away from Γ are imaginary, and are left out."]}}, "minimum_thermal_conductivity": {"method": "Cahill and Pohl's formula, for comparison, with the speeds of sound from Voigt's averages of VASP's r²SCAN+rVV10 elastic constants. For those a learned potential proposed how the ions follow a strain.", "known_error": "For about 75 oxides and nitrides, the value at 300 K was a median 1.0 times the measured one, and 0.7 to 1.6 for eight in ten. Such cells' Young's moduli average about a fifth under the measured ones, so the speeds are probably a tenth low.", "longitudinal_and_transverse_speeds_km_per_s": [4.85, 2.44], "at_300_k_w_per_m_k": 0.88, "at_high_temperature_w_per_m_k": 0.97}, "thermodynamics": {"method": "Our harmonic sums over the same r²SCAN+rVV10 modes of our DFT code, at constant volume.", "known_error": "They weren't checked against measurements. They leave out anharmonicity, expansion, the glass transition and the configurational entropy.", "heat_capacity_j_per_g_k": {"100 K": 0.161, "150 K": 0.232, "200 K": 0.287, "250 K": 0.329, "300 K": 0.36, "400 K": 0.401, "500 K": 0.425, "600 K": 0.44}, "vibrational_entropy_at_300_k_j_per_k_and_mole_of_atoms": 20.8, "zero_point_energy_mev_per_atom": 69.4}, "vibrations": {"method": "Our sums over the same harmonic r²SCAN+rVV10 modes and Allen–Feldman diffusivities of our DFT code, with the cells pooled. A participation ratio is 1 where all atoms share a mode's energy equally.", "known_error": "They weren't checked against measurements. In four cells of various glasses, VASP's wavenumbers agreed within about 5 cm⁻¹ (root mean square). So small a cell describes the lowest band poorly, and overstates a localised mode's participation ratio.", "columns": ["per cent of the modes", "their mean diffusivity in mm²/s", "per cent of the conductivity at 300 K", "their mean participation ratio at Γ", "per cent of the infrared intensity at Γ, by the Born charges of every cell"], "by_wavenumber_per_cm": {"0 to 100": [11.2, 0.51, 25.7, 0.24, 1.4], "100 to 200": [20.2, 0.371, 32.6, 0.33, 6.3], "200 to 300": [15.3, 0.231, 14.3, 0.36, 12.7], "300 to 400": [11.9, 0.2, 8.6, 0.27, 14.7], "400 to 500": [12.1, 0.225, 8.5, 0.26, 20.7], "500 to 600": [11.5, 0.226, 6.9, 0.25, 15.1], "600 to 700": [7.1, 0.169, 2.6, 0.14, 6.2], "700 to 800": [2.8, 0.049, 0.2, 0.05, 3.3], "800 to 900": [3.3, 0.066, 0.3, 0.06, 7.1], "900 to 1000": [2.8, 0.085, 0.2, 0.06, 7.2], "1000 to 1100": [1.4, 0.066, 0.1, 0.04, 4.4], "1100 to 1200": [0.2, 0.038, 0.0, 0.02, 0.8]}}, "dielectric_response": {"method": "Perturbation theory in r²SCAN+rVV10 by our DFT code, on a shifted 2×2×2 mesh, with the ions' part from the harmonic modes at Γ. One soft mode can dominate that part in a cell, so these are medians over every cell.", "known_error": "These weren't themselves checked against measurements. In 356 oxide cells both constants were a median 2% above those of a method in VASP, whose static constant erred by about 25% against measured oxides. That one was 1.6 to 1.8 times too high for five of nine films with much La or Zr, and only 0.4 to 0.6 of the four highest measured constants, those of Nb₂O₅, SrTa₂O₆, LaLuO₃ and a bismuth borate.", "electronic_dielectric_constant": 3.91, "static_dielectric_constant": 16.4, "mean_born_charges_e": {"Hf": 4.87, "In": 3.26, "O": -2.14, "Si": 3.33}}, "run_times": ["r²SCAN+rVV10 relaxation, perturbation theory with a field and Allen–Feldman sums in our DFT code, 6 runs (99 to 102 atoms): 591 to 773 s each on 16 vCPUs (AMD EPYC)."]}